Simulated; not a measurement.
{"formula": "Ti3RhP2", "space_group": "P-4m2", "property": "electric field gradients and quadrupole couplings", "method": {"name": "r²SCAN", "program": "dft", "known_error": "In our tests on 74 crystals, 83 quadrupole couplings of various elements lay typically 10% from the measured ones, and within 25% four times in five, though small ones can be far off."}, "notes": ["The gradients are for atoms at rest. Vzz is the tensor's principal value of largest size. A coupling is the size of eQVzz/h, for the isotope's tabulated quadrupole moment Q (Stone, IAEA, INDC(NDS)-0833, 2021). A site's number counts its element's sites in the structure's order."], "caution": "Some of these results are doubtful; see the notes after them.", "values": {"sites": {"Ti1": {"Vzz_1e21_V_per_m2": 0.14, "asymmetry": 0.0, "Vzz_axis": "along c", "isotope": "49Ti", "quadrupole_coupling_size_MHz": 0.85, "highest_NQR_line_MHz": 0.182}, "Ti2": {"Vzz_1e21_V_per_m2": -3.9, "asymmetry": 0.1, "Vzz_axis": "along c (towards a neighbouring P)", "isotope": "49Ti", "quadrupole_coupling_size_MHz": 23.3, "highest_NQR_line_MHz": 4.99}, "Rh": {"Vzz_1e21_V_per_m2": 5.02, "asymmetry": 0.0}, "P": {"Vzz_1e21_V_per_m2": -1.58, "asymmetry": 0.32}}}, "structure": {"cell": {"a": 3.61, "c": 6.607}, "sites": [["Ti", "1a", 0, 0, 0], ["Ti", "2g", 0, 0.5, 0.3498], ["Rh", "1b", 0.5, 0.5, 0], ["P", "2g", 0, 0.5, 0.7257]], "relaxed_in": "r²SCAN", "starting_structure": "a calculated one from the Open Quantum Materials Database"}, "ground_state": {"method": "r²SCAN", "program": "dft", "energy_above_hull_meV_per_atom": 73, "magnetic_order": "none"}, "notes_on_the_results": {"notes": ["At Rh and P, a coarser mesh of k-points may change the gradient by up to a quarter, or by 0.04 × 10²¹ V/m² where it is small."]}, "run_times": {"this_property": ["r²SCAN single point with electric field gradients (6 atoms, 4,608 k-points): 10 s on 16 vCPUs (AMD EPYC).", "r²SCAN single point with electric field gradients (6 atoms, 2,250 k-points): 23 s on 4 vCPUs (AMD EPYC).", "Together these used 4.2 vCPU-minutes."]}}